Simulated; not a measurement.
{"formula": "NbVP", "space_group": "Pnma", "property": "electron–phonon coupling and superconductivity", "method": {"name": "Harmonic phonons and their coupling to the electrons by linear response in r²SCAN, without spin–orbit coupling, and then the isotropic Eliashberg equations, with an assumed μ* of 0.13, the conventional value (arXiv:cond-mat/9604124), which we take at the phonons' root mean square energy", "program": "dft", "known_error": "In our tests on 39 superconductors it gave 0.3 to 5.5 times the measured transition temperature, and typically 1.3 times, on 20 its λ was typically 1.5 times the value inferred from experiment, and a few metals that hardly superconduct, or don't, got transitions of up to 12 K."}, "notes": ["The mesh of phonons stands for a supercell 12 Å wide. The electrons' smearing of 0.4 eV, with which the phonons were calculated, can hide a weak charge-density wave. For the sums over the Fermi surface, the phonons and their coupling were interpolated onto a much denser mesh.", "With an eighth of the points on the mesh for the Fermi surface, λ comes out within 1%, and the transition within 0.1 K. The full mesh's density of states is within 3% of the converged one. The phonons' own mesh wasn't refined. At q = (0, 0, 0.5), q = (0, 0.5, 0.5), q = (0.5, 0, 0) and q = (0.5, 0.5, 0) in the reciprocal axes of the cell that is given, where a distortion would double the primitive cell, the phonons are merely interpolated, so an instability there could be missed.", "In our test, V and two compounds of Ni got three to five times their measured transitions, and other crystals that are rich in V, Cr or Ni may too.", "Our own script gets the gap at 0 K, which is Δ and not 2Δ, from the isotropic transition by Mitrović's fit, the coherence length from that gap, and the penetration depth from λ and the plasma energy, as means over directions for a crystal without defects."], "values": {"electron_phonon_coupling_lambda": 0.57, "lambda_by_the_element_that_moves": {"Nb": 0.27, "V": 0.2, "P": 0.11}, "three_lowest_branches_share_of_lambda_percent": 17, "most_strongly_coupled_share_of_the_zone_that_gives_half_of_lambda_percent": 47, "superconducting_temperature_K": 3.3, "superconducting_temperature_at_other_mu_star_K": {"0.10": 5.0, "0.16": 2.0}, "superconducting_temperature_anisotropic_K": 3.3, "superconducting_temperature_by_mcmillans_formula_K": 3.6, "superconducting_temperature_by_allen_and_dynes_formula_K": 3.7, "superconducting_gap_meV": 0.5, "gap_spread_percent": 32, "london_penetration_depth_nm": 59, "coherence_length_nm": 110, "sommerfeld_coefficient_with_phonon_enhancement_mJ_per_K2_per_mol_of_formula_units": 6.5, "states_of_both_spins_at_fermi_level_per_eV_per_atom": 0.59, "plasma_energy_eV": 4.2, "root_mean_square_fermi_speed_1e6_m_per_s": 0.4, "coupling_weighted_logarithmic_mean_phonon_energy_meV": 23, "coupling_weighted_root_mean_square_phonon_energy_meV": 27, "lambda_times_mean_square_phonon_energy_meV2": 420, "phonon_energy_below_which_half_of_lambda_lies_meV": 21, "highest_phonon_energy_meV": 56}, "structure": {"cell": {"a": 6.39, "b": 3.403, "c": 7.693}, "sites": [["Nb", "4c", 0.039, 0.25, 0.1679], ["V", "4c", 0.1361, 0.25, 0.5573], ["P", "4c", 0.2604, 0.25, 0.8605]], "relaxed_in": "r²SCAN", "starting_structure": "a calculated one from the Materials Project"}, "ground_state": {"method": "r²SCAN", "program": "dft", "energy_above_hull_meV_per_atom": 0, "magnetic_order": "none"}, "notes_on_the_results": {"notes": ["The anisotropic transition temperature is from equations that let the gap vary over the Fermi surface, and follow the density of states away from the Fermi level. At a quarter of that temperature, the middle 90% of the states at the Fermi level have gaps of 0.42 to 0.58 meV, a spread of 32% of their mean."]}, "run_times": {"this_property": ["r²SCAN single point, 2 runs (12 atoms): 4 s (60 k-points) and 15 s (540 k-points) on 4 vCPUs.", "r²SCAN relaxation (12 atoms, 216 k-points, 2 steps): 12 s on 4 vCPUs (Intel Xeon 6975P-C).", "r²SCAN DFPT electron–phonon coupling with its ground state, Boltzmann resistivity and Eliashberg equations (12 atoms, 216 k-points, 8-point q-mesh, 4,096-point fine k- and q-mesh): 89 min on 60 vCPUs (Intel Xeon).", "Together these used 89 vCPU-hours."]}}